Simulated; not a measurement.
{"material": "amorphous SiO₂/largely crystalline HfO₂ with an oxide layer of 75% W and 25% Ge", "family": "dipole layers between amorphous silica and largely crystalline hafnia", "design": {"dopant": "W", "codopant": "Ge", "share": 25}, "added_cations_1e14_per_cm2": {"Ge": 1.81, "W": 5.44}, "method": "Learned potentials made this structure. NEP89 quenched the two films, and PET-MAD relaxed them, and then, with every mass set to 25 u, melted the middle of the stack at 5000 K, held it at 3200 K for 4.5 ps, cooled it to 1400 K in 9 ps and then to 100 K, and relaxed it. r²SCAN at 500 eV (PAW, Γ point, dipole correction) then relaxed it for up to 12 steps, towards 0.12 eV/Å. Atoms tagged 0 stayed where the potentials put them, and those tagged 2 moved as one body. The undoped stacks' and crystalline oxides' values were calculated beforehand in the DFT code, with the same PAW files. A threshold shift is the vacuum step of a blank, which is the same stack with a layer of HfO₂, less this stack's.", "check_against_measurements": "This method missed its check: for six elements, differences between mean shifts were 0.32 V off, where 0.25 was allowed and predicting no change gives 0.44. That supports a large change's direction, and not its size. The other quantities are unchecked. No measured shift was compared for Ge. No measured shift was compared for W.", "limits": "There is no silicon channel, gate metal or fixed charge, and the layer was put at the interface by hand. The potentials have no explicit long-range electrostatics. PET-MAD's energies favour large dipoles more than r²SCAN's do, so it probably exaggerates differences between layers. The slab's free faces can set its gap. The melt's height is fixed by an assumed volume for each oxide, which the added thickness mostly repeats.", "note": "This is one small glass. Its step scatters from glass to glass by 0.6 to 1.2 V, depending on the layer, so only the mean of many is a prediction. A state's shares are as the DFT code divides it among the atoms, and another division would give other shares.", "zero_of_the_shifts": "The blank only adds HfO₂ to HfO₂, which should shift nothing, yet its vacuum step lies 0.26 ± 0.05 V from that of the stack with no layer, for an unknown cause. So the zero of these shifts is unsure by about that much, and those from the blank were mostly more negative than the measured ones.", "threshold_shift_of_all_cells_V": {"mean": -0.291, "standard_error": 0.09, "cells": 120, "mean_from_the_stack_with_no_layer": -0.028}, "left_out_of_the_mean_because": "the gap was under 0.2 eV", "r2SCAN": {"vacuum_step_hafnia_less_silica_eV": 1.585, "slab_gap_eV": 0.049, "highest_filled_state_shares": {"O": 0.96, "Si": 0.0, "Hf": 0.04, "W": 0.0, "Ge": 0.0}, "lowest_empty_state_shares": {"O": 0.44, "Si": 0.56, "Hf": 0.0, "W": 0.0, "Ge": 0.0}, "threshold_shift_V": -3.178, "largest_force_left_eV_per_angstrom": 0.288, "dopants": {"Ge": {"effective_coordination_number": 4.36, "oxygen_bond_angstrom": 1.791, "share_of_its_oxygens_on_Si": 0.11, "share_of_its_oxygens_on_Hf": 0.78}, "W": {"effective_coordination_number": 4.11, "oxygen_bond_angstrom": 1.814, "share_of_its_oxygens_on_Si": 0.08, "share_of_its_oxygens_on_Hf": 0.69}}, "Si_O_Si_bridges": 45, "oxygens_on_one_Si": 5, "O_O_bonds": 0}, "structure_from_the_learned_potentials": {"cell_angstrom": [10.5, 10.5, 30.0], "elements": "O O O Si O O Si O O Si Si Si O O Si Si O Si O Si O Si Si Si O O Si O Si O O O Si Si O O Si O O Si O O Si O O O O O O O O O O Si O Si Si O O Si O O O O O O O O Si O O O O O O O Hf Hf Hf Hf Hf Hf O Hf O Hf O O O O Hf O Hf O O O Hf O O Hf O O O O O O Hf Hf O O O O Hf Hf O O O O O O O O O O Hf O O O O O Hf Hf Hf Hf O Hf O Hf O O O O O Hf W W O W O O O O O W W Ge O O O O O Ge O O O O W O O O O O O O", "tags": "100100001000001110111101111100100010100001000010111100110001100001110101211222212111111212221122221122111111212121212111212221212211222212121221111111111111111111111111111111", "positions_angstrom": [[1.906, 9.714, 12.672], [1.394, 6.51, 7.288], [8.62, 4.161, 5.03], [0.529, 6.339, 10.729], [8.257, 10.079, 8.57], [5.277, 7.773, 5.502], [3.845, 8.242, 6.07], [9.301, 0.424, 6.469], [7.079, 9.494, 10.924], [4.896, 7.31, 8.781], [1.675, 0.043, 8.656], [8.517, 4.153, 8.158], [9.757, 8.275, 7.202], [2.667, 0.768, 7.619], [8.015, 0.028, 10.134], [7.289, 2.527, 11.642], [8.5, 2.017, 12.547], [6.628, 7.547, 6.356], [4.204, 5.905, 9.358], [1.978, 0.551, 11.764], [4.571, 1.954, 9.967], [9.695, 0.916, 12.428], [4.367, 3.67, 6.073], [6.295, 8.139, 11.364], [0.682, 1.471, 12.041], [9.716, 5.664, 11.413], [8.156, 5.473, 10.959], [1.26, 7.434, 11.639], [2.022, 5.938, 5.905], [6.277, 7.185, 7.923], [9.357, 0.082, 11.034], [3.202, 4.806, 5.939], [3.911, 0.792, 6.608], [8.727, 9.536, 7.12], [5.777, 2.318, 12.225], [3.847, 7.892, 7.674], [1.362, 8.219, 13.03], [3.892, 2.138, 5.65], [4.679, 3.568, 7.662], [0.535, 7.675, 8.008], [0.061, 2.708, 6.199], [7.464, 4.125, 11.534], [7.195, 4.681, 5.701], [7.486, 8.92, 6.288], [1.434, 8.998, 8.252], [0.747, 5.16, 5.188], [9.731, 0.167, 13.826], [3.81, 9.864, 5.828], [10.497, 7.068, 9.392], [7.323, 1.588, 10.23], [3.676, 6.367, 11.957], [7.284, 2.179, 17.408], [7.202, 4.192, 7.239], [10.064, 4.243, 5.85], [4.775, 6.936, 15.026], [3.364, 5.41, 10.668], [5.148, 2.332, 8.591], [7.341, 6.294, 5.64], [0.371, 0.977, 8.455], [4.341, 2.466, 11.522], [2.148, 0.15, 10.19], [2.702, 7.331, 5.316], [9.688, 4.899, 7.301], [8.979, 2.593, 8.275], [5.714, 4.137, 5.223], [1.766, 5.321, 10.372], [3.815, 3.954, 11.236], [8.21, 5.074, 9.395], [9.943, 1.676, 7.323], [5.166, 8.11, 10.146], [5.21, 1.019, 7.604], [5.713, 8.243, 12.858], [9.955, 0.902, 24.97], [9.695, 9.839, 21.27], [2.892, 0.314, 21.412], [1.206, 3.295, 22.954], [2.958, 4.713, 23.435], [1.205, 2.05, 24.542], [8.211, 7.295, 24.545], [9.651, 9.197, 15.123], [6.458, 4.714, 23.434], [7.227, 4.03, 17.97], [4.35, 2.784, 16.879], [7.255, 0.265, 17.665], [1.144, 9.226, 15.925], [1.429, 1.757, 20.983], [7.849, 8.859, 18.655], [8.217, 8.544, 22.962], [0.731, 0.789, 19.271], [1.207, 5.823, 23.154], [9.958, 9.959, 23.448], [1.209, 8.544, 22.961], [8.118, 2.116, 21.011], [6.553, 9.595, 21.219], [9.961, 8.591, 24.924], [2.957, 8.593, 24.918], [8.207, 2.048, 24.54], [2.955, 3.345, 24.91], [9.297, 3.911, 17.365], [3.252, 3.471, 18.406], [9.956, 3.344, 24.915], [4.706, 0.574, 23.151], [4.732, 7.178, 19.68], [5.291, 4.191, 18.916], [6.169, 1.708, 21.092], [6.168, 0.17, 15.838], [1.29, 5.306, 20.322], [4.34, 0.865, 16.52], [4.709, 5.827, 23.146], [6.244, 8.116, 16.851], [6.454, 3.344, 24.906], [3.035, 4.841, 21.35], [2.955, 9.961, 23.444], [4.674, 0.593, 20.426], [2.962, 6.15, 24.963], [10.033, 1.879, 21.385], [8.209, 0.571, 23.155], [10.038, 4.975, 21.321], [3.574, 9.387, 19.367], [2.48, 0.444, 17.316], [2.956, 0.904, 24.966], [8.096, 3.707, 19.794], [1.204, 0.572, 23.157], [4.704, 3.301, 22.951], [6.456, 9.962, 23.443], [8.116, 0.548, 19.61], [6.458, 6.151, 24.962], [2.967, 5.436, 18.883], [8.212, 3.295, 22.953], [8.209, 5.824, 23.151], [5.927, 8.738, 14.944], [4.72, 5.356, 20.424], [4.705, 2.05, 24.536], [4.71, 7.297, 24.541], [9.957, 6.149, 24.967], [9.958, 4.71, 23.439], [0.507, 2.937, 14.465], [1.208, 7.296, 24.546], [6.46, 5.113, 21.375], [6.46, 8.593, 24.915], [7.834, 8.719, 14.722], [4.708, 8.549, 22.959], [6.454, 0.904, 24.964], [8.258, 5.627, 20.716], [4.17, 5.895, 13.714], [1.996, 3.24, 15.223], [9.265, 7.47, 16.84], [0.852, 10.284, 17.809], [8.768, 7.511, 20.588], [1.72, 3.284, 16.997], [1.448, 3.407, 19.762], [7.259, 6.796, 11.194], [7.746, 5.603, 16.621], [3.096, 7.748, 19.039], [8.204, 9.244, 20.528], [7.575, 7.276, 17.554], [9.649, 10.42, 16.989], [2.009, 7.286, 20.384], [1.101, 8.715, 18.519], [2.478, 7.561, 14.093], [5.364, 0.402, 18.354], [2.668, 8.421, 15.675], [10.466, 8.049, 13.754], [3.553, 2.066, 19.76], [0.12, 5.847, 18.658], [7.382, 6.108, 18.934], [9.86, 5.572, 17.029], [3.96, 9.549, 15.388], [2.954, 4.676, 14.373], [5.518, 4.908, 13.441], [0.588, 5.431, 15.816], [3.01, 7.53, 17.152], [2.943, 1.763, 14.959], [3.278, 1.462, 12.146]]}, "structure_after_r2SCAN": {"cell_angstrom": [10.5, 10.5, 30.0], "elements": "O O O Si O O Si O O Si Si Si O O Si Si O Si O Si O Si Si Si O O Si O Si O O O Si Si O O Si O O Si O O Si O O O O O O O O O O Si O Si Si O O Si O O O O O O O O Si O O O O O O O Hf Hf Hf Hf Hf Hf O Hf O Hf O O O O Hf O Hf O O O Hf O O Hf O O O O O O Hf Hf O O O O Hf Hf O O O O O O O O O O Hf O O O O O Hf Hf Hf Hf O Hf O Hf O O O O O Hf W W O W O O O O O W W Ge O O O O O Ge O O O O W O O O O O O O", "tags": "100100001000001110111101111100100010100001000010111100110001100001110101211222212111111212221122221122111111212121212111212221212211222212121221111111111111111111111111111111", "positions_angstrom": [[1.746, 9.916, 12.562], [1.394, 6.51, 7.288], [8.62, 4.161, 5.03], [0.524, 6.411, 10.815], [8.257, 10.079, 8.57], [5.277, 7.773, 5.502], [3.845, 8.242, 6.07], [9.301, 0.424, 6.469], [7.009, 9.676, 10.926], [4.896, 7.31, 8.781], [1.675, 0.043, 8.656], [8.517, 4.153, 8.158], [9.757, 8.275, 7.202], [2.667, 0.768, 7.619], [7.964, 0.153, 10.086], [7.236, 2.704, 11.52], [8.571, 2.337, 12.283], [6.628, 7.547, 6.356], [4.235, 5.934, 9.413], [1.968, 0.707, 11.661], [4.487, 2.142, 9.961], [9.752, 1.216, 12.246], [4.367, 3.67, 6.073], [6.268, 8.272, 11.25], [0.714, 1.72, 11.727], [9.659, 5.732, 11.413], [8.118, 5.6, 10.894], [1.161, 7.511, 11.774], [2.022, 5.938, 5.905], [6.277, 7.185, 7.923], [9.307, 0.266, 10.958], [3.202, 4.806, 5.939], [3.911, 0.792, 6.608], [8.727, 9.536, 7.12], [5.792, 2.393, 12.194], [3.847, 7.892, 7.674], [1.286, 8.443, 13.076], [3.892, 2.138, 5.65], [4.679, 3.568, 7.662], [0.535, 7.675, 8.008], [0.061, 2.708, 6.199], [7.26, 4.309, 11.386], [7.195, 4.681, 5.701], [7.486, 8.92, 6.288], [1.434, 8.998, 8.252], [0.747, 5.16, 5.188], [9.863, 0.635, 13.698], [3.81, 9.864, 5.828], [10.541, 7.102, 9.422], [7.217, 1.71, 10.103], [3.75, 6.612, 11.924], [7.216, 2.874, 17.358], [7.202, 4.192, 7.239], [10.064, 4.243, 5.85], [5.005, 7.624, 15.091], [3.394, 5.537, 10.789], [5.148, 2.332, 8.591], [7.341, 6.294, 5.64], [0.371, 0.977, 8.455], [4.324, 2.58, 11.552], [2.224, 0.185, 10.139], [2.702, 7.331, 5.316], [9.688, 4.899, 7.301], [8.979, 2.593, 8.275], [5.714, 4.137, 5.223], [1.793, 5.428, 10.478], [3.849, 4.097, 11.4], [8.257, 5.137, 9.349], [9.943, 1.676, 7.323], [5.164, 8.255, 10.037], [5.21, 1.019, 7.604], [5.581, 8.303, 12.713], [9.878, 1.765, 24.827], [9.695, 10.629, 21.157], [2.816, 1.136, 21.257], [1.129, 4.158, 22.811], [2.882, 5.576, 23.292], [1.129, 2.913, 24.398], [8.135, 8.158, 24.402], [9.58, 9.695, 15.042], [6.381, 5.577, 23.291], [7.147, 4.737, 17.852], [4.29, 3.527, 16.685], [7.253, 0.951, 17.625], [1.116, 9.918, 15.726], [1.335, 2.524, 20.792], [7.948, 9.581, 18.637], [8.14, 9.407, 22.819], [0.67, 1.549, 19.05], [1.131, 6.686, 23.011], [9.882, 10.822, 23.305], [1.132, 9.408, 22.818], [8.03, 2.889, 20.903], [6.49, 10.387, 21.098], [9.885, 9.454, 24.781], [2.88, 9.456, 24.775], [8.13, 2.911, 24.397], [2.878, 4.208, 24.767], [9.2, 4.613, 17.126], [3.175, 4.255, 18.226], [9.879, 4.207, 24.772], [4.63, 1.438, 23.008], [4.651, 7.937, 19.625], [5.211, 4.945, 18.751], [6.076, 2.514, 20.918], [6.158, 0.92, 15.718], [1.206, 6.062, 20.165], [4.341, 1.574, 16.413], [4.632, 6.69, 23.004], [6.411, 9.089, 16.836], [6.378, 4.207, 24.762], [2.945, 5.632, 21.202], [2.878, 10.824, 23.301], [4.602, 1.364, 20.281], [2.885, 7.013, 24.82], [9.964, 2.684, 21.213], [8.132, 1.434, 23.012], [9.978, 5.738, 21.177], [3.483, 10.147, 19.25], [2.415, 1.175, 17.079], [2.88, 1.768, 24.823], [8.027, 4.464, 19.647], [1.128, 1.436, 23.014], [4.628, 4.164, 22.808], [6.38, 10.825, 23.3], [8.07, 1.292, 19.539], [6.382, 7.014, 24.819], [2.904, 6.217, 18.738], [8.136, 4.158, 22.81], [8.133, 6.687, 23.008], [5.954, 9.495, 14.976], [4.65, 6.086, 20.299], [4.629, 2.914, 24.392], [4.633, 8.16, 24.398], [9.881, 7.012, 24.824], [9.882, 5.573, 23.296], [1.114, 3.849, 13.93], [1.132, 8.159, 24.403], [6.382, 5.865, 21.237], [6.383, 9.456, 24.772], [7.757, 9.457, 14.342], [4.631, 9.412, 22.816], [6.378, 1.767, 24.821], [8.187, 6.37, 20.607], [4.632, 6.634, 13.642], [2.446, 3.916, 15.0], [9.217, 8.238, 16.681], [0.784, 11.029, 17.6], [8.72, 8.245, 20.571], [1.764, 4.037, 16.669], [1.396, 4.173, 19.559], [7.27, 6.972, 11.045], [7.674, 6.399, 16.552], [3.035, 8.496, 18.938], [8.184, 9.984, 20.514], [7.61, 8.047, 17.556], [9.558, 11.084, 16.787], [1.879, 8.055, 20.231], [1.05, 9.478, 18.328], [2.522, 8.043, 14.104], [5.338, 1.085, 18.242], [2.648, 9.11, 15.552], [10.389, 8.396, 13.812], [3.499, 2.793, 19.499], [0.029, 6.564, 18.481], [7.286, 6.881, 18.863], [9.766, 6.282, 16.849], [3.947, 10.228, 15.213], [3.457, 5.393, 14.425], [5.977, 5.627, 13.46], [0.437, 6.225, 15.601], [3.044, 8.294, 17.047], [3.292, 2.37, 14.662], [3.296, 1.514, 12.104]]}, "run_times": ["melt and quench of 2 cells with the learned potential PET-MAD, 64 runs (174 atoms): 2,269 to 6,109 s each on 4 vCPUs (AMD EPYC, Intel Xeon).", "r²SCAN relaxation, 127 runs (174 atoms): 127 to 1,361 s each on 16 vCPUs (AMD EPYC, Intel Xeon).", "HSE06 single point, 4 runs (174 atoms): 421 to 807 s each on 16 vCPUs (AMD EPYC, Intel Xeon)."]}